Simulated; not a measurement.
{"formula": "CuAu3", "space_group": "Pm-3m", "property": "core-level shift in X-ray photoemission", "of": {"line": "Cu 2p", "reference": "copper, in space group 225"}, "method": {"name": "r²SCAN without spin–orbit coupling, with a core electron lifted to the Fermi level on one atom in a supercell of 32 atoms, and the valence electrons relaxed (ΔSCF). Our own script subtracts the reference crystal's result", "program": "VASP 6.6.1", "known_error": "In our tests on 43 lines of metals it missed the measured shifts by 0.3 eV on average, and Pd's and Pt's in intermetallics were about 0.6 too high."}, "notes": ["A positive shift is a higher binding energy than the reference's. The initial-state part is from the level's depth in the ground state, and the screening part is positive where the hole is screened less well than in the reference. Satellites, vibrations and surfaces are left out.", "The level's depth is from the crystal's own cell, and the screening part from two runs of the supercell with the same settings, with the hole and without. There the hole's atom is a species of its own, and the others may have softer PAW files.", "The reference was calculated at its measured structure.", "The remaining notes are on the crystal's structure and ground state.", "A real form can lie above another if it is made at high pressure or temperature. DFT can also misrank two forms, as r²SCAN puts rutile above anatase, and hcp Co above bcc."], "caution": "The crystal's structure or ground state is in some doubt; see the notes after the results.", "structure": {"cell": {"a": 4.01}, "sites": [["Cu", "1a", 0, 0, 0], ["Au", "3c", 0, 0.5, 0.5]], "relaxed_in": "r²SCAN", "starting_structure": "a measured one from the Crystallography Open Database"}, "values": {"binding_energy_from_the_fermi_level_eV": 932.27, "binding_energy_shift_eV": -0.43, "initial_state_part_eV": -0.9, "screening_part_eV": 0.47, "counted_from": "the Fermi level", "reference_counted_from": "the Fermi level"}, "ground_state": {"method": "r²SCAN", "program": "our DFT code", "energy_above_hull_meV_per_atom": 13, "magnetic_order": "none"}, "notes_on_the_results": {"notes": ["The remaining notes are on the crystal's structure and ground state.", "Another structure of this formula, one from Alexandria in space group P4/mmm, lies 10 meV per atom below the crystal."]}, "run_times": {"this_property": ["VASP, r²SCAN ground state with its core levels, 2 runs: 18 s (1 atom, 26×26×26 k-mesh) and 36 s (4 atoms, 3,456 k-points) on 16 vCPUs (AMD EPYC).", "VASP, r²SCAN ΔSCF core-level binding energy from a ground state and a core-hole run, 2 runs: 3.9 min (27 atoms, 4×4×4 k-mesh) and 6.3 min (32 atoms, 54 k-points) on 16 vCPUs (AMD EPYC).", "Together these used 3.0 vCPU-hours.", "Its runs, timed or not, include those on its reference."]}}